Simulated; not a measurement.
{"formula": "Sr3Ni4In4", "space_group": "I-43m", "property": "orbital make-up of the electronic states", "method": {"name": "r²SCAN, with Löwdin's projections of the states", "program": "our DFT code", "known_error": "In our tests on 61 crystals, our DFT code and VASP agreed within 0.05 eV on a centre and 1 point on a share nine times in ten, but another choice of orbitals often changes a share by 10 to 60% of itself, and typically moves a centre by 0.1 eV, or by 0.3 for an early metal's d and 0.7 for a metal's p."}, "notes": ["Our DFT code projects the states on free atoms' orbitals, made orthogonal by Löwdin's method, and our own script averages over energy, so counts and shares are approximate.", "A shell's centre is the mean energy of the middle 80% of its filled states, over all its element's atoms, and its marks are the means around their 10% and 90% points. Its count includes its share of the bonds, so a formally empty shell has one too.", "Energies are from the Fermi level, and states are counted down to −12 eV, or −17 for In 5s and In 5p. A shell may have gaps between its marks, so its centre is a mean and needn't be a level. Weight in a distant band can pull a mark far out, and the centre too.", "Densities of states are of both spins, and are converged to about 5%, except beside narrow peaks and in dips. Those at the Fermi level are averaged over about 0.1 eV, so beside a steep edge they take in its tail.", "The rest of the states lies in shells that aren't named, such as most elements' outer s, or in no orbital, as between the atoms. Most metals' empty p shells aren't projected on, so their neighbours' counts and shares take in part of that weight.", "The empty d shell of Sr is projected on for the shares, and not for the counts.", "The d shell of Sr is wide enough to take in part of the neighbours' states, so its weight at the Fermi level can be too high.", "These states are calculated without spin–orbit coupling, which would split In 5p."], "structure": {"cell": {"a": 7.915}, "sites": [["Sr", "6b", 0, 0.5, 0.5], ["Ni", "8c", 0.1117, 0.1117, 0.1117], ["In", "8c", 0.298, 0.298, 0.298]], "relaxed_in": "r²SCAN", "starting_structure": "a calculated one, made by putting other elements into a structure from the Materials Project or the Crystallography Open Database and relaxing it with the learned potential PET-OMat"}, "values": {"filled_shells": {"Ni 3d": {"electrons_per_atom": 8.9, "centre_eV": -1.67, "lower_mark_eV": -2.8, "upper_mark_eV": -0.8}, "In 5s": {"electrons_per_atom": 1.5, "centre_eV": -5.61, "lower_mark_eV": -7.2, "upper_mark_eV": -2.3}, "In 5p": {"electrons_per_atom": 2.6, "centre_eV": -2.05, "lower_mark_eV": -4.5, "upper_mark_eV": -0.4}}, "states_at_the_fermi_level_per_eV_per_atom": 0.57, "mean_states_per_eV_per_atom_in_ranges_from_the_fermi_level": {"−1.5 to 0 eV": 1.38, "−0.3 to 0 eV": 0.68, "0 to 0.3 eV": 0.48, "0 to 1.5 eV": 0.47}, "shares_at_the_fermi_level_percent": {"Ni 3d": 39, "In 5p": 32, "Sr 4d": 17, "In 5s": 4, "the rest": 8}, "states_at_the_fermi_level_per_eV_per_atom_of_its_element": {"Sr 4d": 0.36, "Ni 3d": 0.62, "In 5s": 0.06, "In 5p": 0.5}}, "ground_state": {"method": "r²SCAN", "program": "our DFT code", "energy_above_hull_meV_per_atom": 43, "magnetic_order": "none"}, "notes_on_the_results": {"notes": ["Within 1.5 eV of the Fermi level the density of states, per eV and atom and averaged over about 0.1 eV, is highest (3.30) at −1.25 eV. It stays above half of that from −1.58 to −1.07 eV, which reaches beyond those 1.5 eV. Within 1.5 eV of the Fermi level it is lowest (0.25) at +1.30 eV."]}, "run_times": {"this_property": ["Our DFT code, r²SCAN single point with density of states, 2 runs (11 atoms, 7×7×7 k-mesh, 12×12×12 k-mesh for the density of states): 24 to 26 s each on 16 vCPUs (AMD EPYC).", "Of these, the runs added for the analysis of the shells (methods run: r²SCAN) used 6.9 vCPU-minutes.", "Of these, the runs added for the analysis of the Fermi level (methods run: r²SCAN) used 6.4 vCPU-minutes.", "A calculation may also rest on runs that weren't added for it."]}}